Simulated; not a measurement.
{"what": "Modifying a surface, as before an etch: added HF, on AlN(0001), with NH₂ on three in four of the top Al atoms and NH₃ on the rest", "coverage": "1 HF molecule in the cell, which is 1.0 per nm², or 1/12 for each (1×1) cell of the unreconstructed face", "series": "The coverage changes, through 1, 2, 4, 6 and 8 in the cell.", "method": "Plane-wave PAW DFT in our DFT code, with a smooth cutoff centred on 570 eV, a Γ-centred 2×2 mesh, a dipole correction, and Gaussian smearing of 0.02 eV, extrapolated to zero. Slabs and gases were relaxed in r²SCAN+rVV10. RPBE, rev-vdW-DF2 and HSE06 are single points on the r²SCAN+rVV10 structures and lattice, and of those only rev-vdW-DF2 has dispersion. The cell keeps the untreated lattice, so a modified layer can be strained. Energies have no zero-point, thermal or spin–orbit terms, and none is a barrier. Each slab's energy had a search for lower electronic states, spin-polarised ones included (a lighter one in HSE06). Each gas is the lowest of a few shapes, in each functional's own lowest spin, which needn't be the measured ground state.", "starting_surface": "Al₄₈H₃₆N₆₀, over 100.1 Å². The slab was cut from the bulk crystal, with 4 bilayers, and H on three in four of the back's N atoms, which fills its bands. The lowest 2 bilayers and those H are held. The best arrangements from annealing with the learned potential PET-MAD-S were at most 0.01 eV lower in DFT. The slab is undoped, so the field of the crystal's spontaneous polarisation isn't screened by carriers. Its lowest empty level lies at its back, which narrows its gap and can take an adsorbate's electron.", "search": "Basin hopping with short anneals, on the learned potentials PET-MAD-XS and PET-MAD-S (1.6), which have no spin, tried 3,877 structures, with the added atoms on the surface, in its bonds and beneath it. The lowest structures on like materials, at a neighbouring coverage (after a further search) and with other added elements were also tried here, first on a learned potential. The structure shown was missed by this coverage's own search, and found by a further search from a neighbouring coverage's lowest. The surface's own atoms could move, but none was added or lost. A structure didn't count if a molecule had come off (but for a hydride that hydrogen bonds hold), if two like added atoms had bonded, if one lay among the held atoms, or if it stood over 6 Å above the starting top. DFT calculated 16 of them and relaxed 13, with PET-MAD-S choosing the optimiser's steps. The lowest in this cell needn't be the real surface's form, nor one that it can reach.", "known_errors": "This surface's values haven't been checked against measurements. On elemental metals, r²SCAN+rVV10 overbound 14 measured adatoms by a mean 12% of their bonds (0.41 eV), and RPBE erred by 5%. Against nine measured enthalpies of reactions among main-group gases, the bare electronic energies were off by a mean 2% (0.16 eV) in r²SCAN+rVV10, 8% in RPBE, 5% in rev-vdW-DF2 and 2% in HSE06. Against four of tungsten's fluorides, which also lack spin–orbit coupling, r²SCAN+rVV10 overbound by a mean 7% (0.9 eV). Removal energies haven't been checked against measurements, and aren't etch rates. They can jump by several eV between coverages, with how well the hole heals. Of about 1,600 whose remaining atoms another calculation also reached, a fifth were over 10% lower with the rest in its lowest known form. RPBE's removal energies can be far below the others'. In one test each on Si, TiN and HfO₂, relaxing the slabs in RPBE at its own volume raised them by 1, 5 and 19% (up to 0.65 eV), which closed under a fifth of that difference. A second search, twice as hard and from another seed, ended over 0.05 eV a cell above or below the first in 3 of 78 plain overlayers, and in 33 of 76 rebuilt layers. Those 33 differed by a median 3% of the mean reaction energy (0.04 eV), and four by over 10%. On the same structures and one k-point, VASP differed from our DFT code by a mean 0.7% in both 173 reaction energies (0.01 eV) and 100 removal energies (0.03 eV).", "lowest_structure_in_r²SCAN+rVV10": "The added atoms lie on the surface, and break none of its back bonds. Still whole: 0 of the 1 HF. Formed, and still on the surface: 1 NH₃.", "reaction_energies_eV (negative is downhill)": [{"reaction": "HF(g) → HF(surface, split or whole)", "mean_from_the_starting_surface": {"r²SCAN+rVV10": -2.03, "RPBE": -1.92, "rev-vdW-DF2": -1.93, "HSE06": -1.88}, "methods_on_its_sign": "they agree"}], "taking_off_an_atom": {"about": "The energy to take one atom of the surface into the gas, alone or with ligands from within 5 Å. PET-MAD-S ranked up to 12 unlike atoms that have enough within that reach, mostly with only their own and the nearest others, and DFT relaxed what the easiest of those left behind. That had no further search, so each value is an upper bound on its reaction's energy in this cell. A lone atom was taken from a modified site. Bonds and moves are net changes, since a like atom can drop into the hole. Only these products were tried.", "from_this_surface": [{"leaves_as": "NH₃(g)", "its_unpaired_electrons_in_r²SCAN+rVV10": 0, "energy_eV": {"r²SCAN+rVV10": 0.3, "RPBE": -0.01, "rev-vdW-DF2": 0.27, "HSE06": 0.12}, "methods_on_the_sign": "too near zero to tell", "its_ligands": "It had 3 of its 3 ligands already.", "atoms_tried": 12, "largest_move_of_the_rest_Å": 0.23}]}, "the_modified_layer": {"about": "All in r²SCAN+rVV10, as means over each group. For the surface's own atoms, two numbers are the values before and after the modification. Bonds are judged by distance. A back bond joins two of the starting surface's atoms, other than H and terminal groups, and counts as broken once it's 25% longer or another atom has gone into it. ICOHP (more negative for a stronger covalent bond, and not a bond energy) and the bond order ICOBI come from our DFT code's own, still provisional projection, and compare only between bonds of the same elements. Bader's charges are left out where their basins are in doubt. Löwdin's depend on the projection, and show only trends.", "added_atoms": [{"atoms": "1 F, bonded to 1 Al", "height_over_those_Å": 1.72, "Bader_charge_e": -0.9, "Löwdin_charge_e": -0.55, "F–Al": {"length_Å": 1.722, "ICOHP_eV": -6.87, "ICOBI": 0.51}}, {"atoms": "1 H, bonded to 1 N", "height_over_those_Å": 0.82, "Bader_charge_e": 0.36, "Löwdin_charge_e": 0.33, "H–N": {"length_Å": 1.013, "ICOHP_eV": -8.8, "ICOBI": 0.9}}], "lowest_and_highest_added_atom_over_the_starting_top_Å": [-0.78, 2.64], "mean_distance_to_the_nearest_like_added_atom_Å": {"F": 10.75, "H": 10.75}, "the_surface's_atoms": [{"atoms": "1 Al, bonded to 1 F of the added atoms", "rise_Å": -0.08, "Bader_charge_e": [2.5, 2.53], "change_of_Löwdin_charge_e": 0.1, "back_bonds_an_atom": {"before": 3.0, "kept": 3.0}, "kept_back_bonds": {"to": "N", "length_Å": [1.898, 1.875], "ICOHP_eV": [-5.57, -5.8], "ICOBI": [0.602, 0.621]}}, {"atoms": "1 lifted N, bonded to 1 H of the added atoms", "rise_Å": 2.4, "Bader_charge_e": [-1.51, -1.09], "change_of_Löwdin_charge_e": 0.1}], "broken_back_bonds_in_the_cell": 0, "held_by_hydrogen_bonds_alone": {"NH₃": 1}}, "levels_eV": {"about": "The edges are the highest filled and lowest empty levels on the mesh, from the vacuum over the top face. The whole slab's are often states of its untreated back, so the upper half's take only levels with a third or more of their weight above about the starting slab's middle, and can jump by 1 eV or more as a level crosses that share. They are a thin slab's, which may be surface states, and aren't the bulk's ionisation energy or electron affinity.", "edges": {"r²SCAN+rVV10": {"before": {"whole_slab": [-5.17, -2.33], "upper_half": [-5.17, -0.79]}, "after": {"whole_slab": [-5.1, -2.38], "upper_half": [-5.1, -0.76]}}, "HSE06": {"before": {"whole_slab": [-5.81, -2.39], "upper_half": [-5.81, -0.76]}, "after": {"whole_slab": [-5.74, -2.46], "upper_half": [-5.74, -0.76]}}}, "rise_of_the_vacuum_level_over_the_held_atoms'_potential": {"r²SCAN+rVV10": 0.05, "RPBE": 0.05, "rev-vdW-DF2": 0.04, "HSE06": 0.07}}, "other_structures": {"others_that_r²SCAN+rVV10_relaxed_to_within_0.01_to_0.2_eV_a_cell": 4, "some_with_other_sites_or_bonds (which needn't be the next lowest)": [{"r²SCAN+rVV10_energy_above_this_one_eV_a_cell": 0.81, "added_atoms": "1 F bonded to 1 Al; 1 H bonded to 1 N. Broken bonds of the surface's own: 3."}]}, "structure": {"about": "Relaxed in r²SCAN+rVV10, in Cartesian Å, and without its 81 deepest atoms.", "cell": [[10.752, 0.0, 0.0], [-5.376, 9.311, 0.0], [0.0, 0.0, 31.0]], "added": ["H 4.10 5.82 16.15", "F 4.50 4.58 12.73"], "others": ["H 5.65 5.84 15.66", "N 4.69 5.87 15.33", "H 4.54 5.03 14.78", "H 4.47 7.06 13.53", "H 1.17 3.08 13.52", "H 7.91 3.05 13.48", "H 9.09 1.38 13.42", "H 2.28 5.52 13.42", "H -2.90 8.85 13.41", "H 1.97 7.10 13.38", "H 1.05 8.85 13.37", "H -0.07 1.26 13.37", "H -3.77 7.11 13.36", "H 6.45 3.74 13.35", "H -1.70 7.34 13.35", "H 6.45 5.60 13.33", "H 2.67 3.69 13.31", "H -0.10 7.29 13.30", "H 7.21 0.93 13.29", "H 3.67 1.94 13.27", "H 5.36 1.93 13.26", "H -1.76 5.15 13.25", "H -0.07 5.20 13.24", "H 1.82 0.99 13.24", "H -0.87 3.70 13.22", "H 5.31 8.45 13.21", "H 3.61 8.44 13.20", "H 4.51 0.47 13.19", "N 1.71 6.21 12.96", "N 4.47 7.90 12.95", "N -0.85 1.74 12.94", "N 7.16 6.20 12.94", "N -0.89 7.81 12.94", "N 1.86 9.29 12.94", "N 1.72 0.02 12.94", "N 7.06 3.05 12.94", "N 1.99 3.04 12.93", "N -0.90 4.69 12.92", "N 4.51 1.47 12.91", "Al 1.79 6.20 11.10", "Al 1.80 3.10 11.09", "Al -0.89 1.57 11.09", "Al 7.16 6.21 11.08", "Al 7.16 3.10 11.08", "Al 1.79 9.31 11.08", "Al -0.90 7.76 11.08", "Al 1.79 0.00 11.08", "Al 4.48 7.76 11.02", "Al 4.49 4.65 11.01", "Al -0.90 4.67 10.98", "Al 4.49 1.54 10.98", "N 0.90 1.56 10.47", "N 0.90 7.75 10.47", "N 3.59 6.20 10.46", "N 0.90 4.65 10.46", "N 8.97 0.01 10.46", "N 6.27 4.65 10.45", "N 8.95 3.11 10.45", "N -4.48 7.76 10.45", "N 3.59 3.10 10.44", "N -1.80 6.21 10.44", "N -1.79 9.30 10.44", "N 6.28 1.55 10.43"]}, "run_times": ["r²SCAN+rVV10 relaxation of the starting surface in our DFT code, with other functionals' single points (144 atoms): 1,039 s on 16 vCPUs (Intel Xeon).", "r²SCAN+rVV10 relaxations of a gas in our DFT code, with other functionals' single points, 2 runs (2 to 4 atoms): 56 to 1,851 s each on 8 vCPUs (AMD EPYC).", "r²SCAN+rVV10 relaxations with the treatment undone, in our DFT code (144 atoms): 118 s on 16 vCPUs (AMD EPYC 9755).", "HSE06 single points in our DFT code, from r²SCAN+rVV10's states (144 atoms): 499 s on 32 vCPUs (Intel Xeon).", "basin hopping on the learned potentials PET-MAD-XS and PET-MAD-S (1.6), 4 runs (146 atoms): 2,187 to 2,821 s each on 16 vCPUs (AMD EPYC).", "r²SCAN+rVV10 relaxations of a coverage's candidates in our DFT code, with other functionals' single points, 2 runs (146 atoms): 812 to 1,559 s each on 16 vCPUs (AMD EPYC 9755, Intel Xeon).", "relaxations with a learned potential, and not DFT, 3 runs (146 atoms): 2 to 3 s each on one shared H100.", "r²SCAN+rVV10 relaxations of the surfaces that products leave behind, in our DFT code, with other functionals' single points (142 atoms): 596 s on 16 vCPUs (AMD EPYC 9755).", "HSE06 single points in our DFT code, from r²SCAN+rVV10's states (146 atoms): 53 s on one H100."]}